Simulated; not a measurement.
{"formula": "NaPaCl14", "space_group": "P1", "property": "relaxed structure and formation energy", "method": {"name": "r²SCAN+rVV10", "program": "dft", "known_error": "On compounds of Pa to Cm in our tests, with or without rVV10, it missed over 50 measured formation enthalpies by 0.07 to 0.08 eV per atom and 147 volumes by 2.2% on average. Its competing phases and elements may have used any of our builds. Put on one zero, their energies agreed within 0.13 meV per atom in nine of ten, but about one magnetic run in fifty ended in another state."}, "notes": ["DFT took every step of the relaxation. No distortion of lower symmetry was looked for, except any that an order of spins or orbitals brings, so the crystal may be unstable against one.", "The values with spin–orbit coupling rest on a further run, with no atom moved. All the others leave it out. With Pa to Cm we haven't tested the coupling's effect on the formation energy against measurement, and it can differ much between functionals and between programs.", "The hull is built from a list of measured and predicted phases of these elements, in the same method. Most of those were relaxed by a learned potential and then loosely by DFT, which in a few left the potential's cell as it was.", "In our tests the cohesive energies of Th to Cm missed by up to 1 eV per atom.", "A label such as Cl1 counts that element's sites, in the structure's order.", "The formation energy is relative to bcc Na, tetragonal Pa and Cl₂ molecules.", "Our list of phases has no other structure of this formula, so none was compared.", "Few compounds of Pa have been made, so a missing competing phase is likelier than usual.", "Protactinium has no stable isotope, so this crystal is radioactive.", "Where empty 5f levels set the gap, that in r²SCAN+rVV10 can be far narrower than a hybrid functional's, and we haven't tested it against measurement.", "With spin–orbit coupling a gap in r²SCAN+rVV10 is usually too narrow, so it needn't be nearer the real one than the gap without."], "caution": "Some of these results are doubtful; see the notes after them.", "structure": {"cell": {"a": 6.731, "b": 6.509, "c": 10.72, "alpha": 92.62, "beta": 97.07, "gamma": 91.93}, "sites": [["Na", "1a", 0, 0, 0], ["Pa", "1a", 0.6384, 0.4684, 0.9256], ["Cl", "1a", -0.045, 0.6373, 0.8583], ["Cl", "1a", 0.2496, -0.0028, 0.2564], ["Cl", "1a", 0.2158, 1.0126, 0.6515], ["Cl", "1a", 0.0632, 0.2367, 0.5668], ["Cl", "1a", 0.1314, 0.7124, 0.1963], ["Cl", "1a", 0.3246, 0.2882, 0.9879], ["Cl", "1a", 0.4208, 0.3982, 0.3413], ["Cl", "1a", 0.4286, 0.6052, 0.7388], ["Cl", "1a", 0.5993, 0.7963, 1.0576], ["Cl", "1a", 0.8702, 0.7386, 0.4011], ["Cl", "1a", 0.7258, 0.1435, 0.805], ["Cl", "1a", 0.6305, 0.2552, 0.451], ["Cl", "1a", 0.714, 0.771, 0.5476], ["Cl", "1a", 0.8454, 0.3311, 0.123]], "relaxed_in": "r²SCAN+rVV10", "before_relaxation": {"source": "a calculated one from the Alexandria database", "space_group": "P1", "cell": {"a": 7.054, "b": 7.069, "c": 12.769, "alpha": 102.72, "beta": 100.96, "gamma": 102.87}, "sites": [["Na", "1a", 0, 0, 0], ["Pa", "1a", 0.6804, 0.3799, 0.8818], ["Cl", "1a", 0.0026, 0.6055, 0.8629], ["Cl", "1a", 0.0683, 0.0438, 0.2504], ["Cl", "1a", 0.1217, 0.8214, 0.6222], ["Cl", "1a", 0.2756, 0.6087, 0.6379], ["Cl", "1a", 0.2915, 0.9539, 0.1634], ["Cl", "1a", 0.3522, 0.1712, 0.9034], ["Cl", "1a", 0.388, 0.5339, 0.3213], ["Cl", "1a", 0.501, 0.3666, 0.6806], ["Cl", "1a", 0.6037, 0.7047, 0.9722], ["Cl", "1a", 0.6035, 0.8098, 0.3378], ["Cl", "1a", 0.7763, 0.0633, 0.7943], ["Cl", "1a", 0.8234, 0.1432, 0.3396], ["Cl", "1a", 0.8607, 0.7836, 0.4695], ["Cl", "1a", 0.8682, 0.3604, 0.069]]}}, "values": {"formation_energy_eV_per_atom": -1.16, "energy_above_hull_meV_per_atom": 37, "cohesive_energy_eV_per_atom": 2.81, "band_gap_eV": 2.06, "gap_is_direct": true, "least_direct_gap_eV": 2.06, "density_g_per_cm3": 2.68, "volume_Å3_per_atom": 29.08, "magnetic_order": "none", "formation_energy_with_spin_orbit_eV_per_atom": -1.166, "band_gap_with_spin_orbit_eV": 1.9, "least_direct_gap_with_spin_orbit_eV": 1.9, "dimensions_of_bonding": 2, "is_polar": true, "nearest_neighbours_Å": {"Cl–Cl": 2.0, "Pa–Cl": 2.52, "Na–Cl": 2.74}, "neighbours": {"Na": "7 Cl at 2.74 to 3.11 Å", "Pa": "6 Cl at 2.52 to 2.60 Å [PaCl₆ octahedron, angles 87 to 94°]", "Cl1, Cl6, Cl11 and Cl14": "1 Pa at 2.55 to 2.60 Å and 1 Na at 2.74 to 2.85 Å", "Cl2 and Cl5": "1 Cl at 2.04 Å and 1 Na at 2.95 to 3.04 Å", "Cl3, Cl4, Cl7, Cl10, Cl12 and Cl13": "1 Cl at 2.00 to 2.01 Å", "Cl8": "1 Pa at 2.52 Å", "Cl9": "1 Pa at 2.55 Å and 1 Na at 3.11 Å"}, "lowest_mixture_of_other_formulas": [{"formula": "Cl2", "space_group": "Cmce", "share_of_atoms": 0.5, "formation_energy_eV_per_atom": -0.207, "structure_is_from": "the Materials Project"}, {"formula": "NaPaCl6", "space_group": "R-3", "share_of_atoms": 0.5, "formation_energy_eV_per_atom": -2.188, "structure_is_by_analogy": true}], "energy_above_that_mixture_meV_per_atom": 37, "lower_form_from_a_second_start": {"space_group": "P1", "cell": {"a": 6.551, "b": 6.828, "c": 11.559, "alpha": 71.42, "beta": 106.44, "gamma": 101.01}, "sites": [["Na", "1a", 0, 0, 0], ["Pa", "1a", 0.6786, 0.5054, 0.8845], ["Cl", "1a", 0.0196, 0.747, 0.852], ["Cl", "1a", 0.1467, -0.2348, 0.2961], ["Cl", "1a", 0.2468, 1.1246, 0.6118], ["Cl", "1a", 0.0093, 0.3097, 0.5437], ["Cl", "1a", 0.2939, 0.7276, 0.1742], ["Cl", "1a", 0.3391, 0.2662, 0.9213], ["Cl", "1a", 0.4277, 0.2038, 0.3987], ["Cl", "1a", 0.474, 0.7128, 0.6766], ["Cl", "1a", 0.6152, 0.7402, 1.0048], ["Cl", "1a", 0.6916, 0.5887, 0.45], ["Cl", "1a", 0.7639, 0.2622, 0.7816], ["Cl", "1a", 0.5662, 0.2303, 0.2583], ["Cl", "1a", 0.918, 0.8185, 0.4901], ["Cl", "1a", 0.8953, 0.2852, 0.0943]]}}, "notes_on_the_results": {"notes": ["The crystal's relaxation moved far from the starting structure.", "Through its 7 Cl, Na shares edges with 2 Pa, and a corner with 1 Pa. Through its 6 Cl, Pa shares edges with 2 Na, and a corner with 1 Na.", "The strongest bonds, judged by their lengths, form layers and separate Cl₂ groups, and the shortest contact between those is Cl–Cl at 2.88 Å.", "Started from a learned potential's guess instead, DFT relaxes the crystal into another form, with space group P1 and 29.19 Å³ per atom, which is 8 meV per atom lower, and which the energy above the hull doesn't count.", "Neighbours in that form: Na has 7 Cl (6 at 2.76 to 2.83 and 1 at 3.23 Å). Pa has 6 Cl at 2.51 to 2.59 Å [PaCl₆ octahedron, angles 87 to 93°]. Cl1, Cl6, Cl9, Cl11 and Cl14 have 1 Pa at 2.54 to 2.59 Å and 1 Na at 2.76 to 2.83 Å. Cl2 has 1 Cl at 2.02 Å and 1 Na at 3.23 Å. Cl3, Cl4, Cl7, Cl10, Cl12 and Cl13 have 1 Cl at 2.02 Å. Cl5 has 1 Cl at 2.02 Å and 1 Na at 2.83 Å. Cl8 has 1 Pa at 2.51 Å.", "In that form the strongest bonds, judged by their lengths, form layers and separate Cl₂ groups, and the shortest contact between those is Cl–Cl at 2.84 Å. That joins two of one kind of part, and not parts of different kinds.", "The other values and the later notes are of the crystal, and not of that form.", "No moments survive from a start with parallel spins.", "The band gap is direct, at a point near k = (0.24, −0.38, 0.13). The conduction bands are as low at the zone-boundary point k = (0.5, −0.5, 0), to within 0.01 eV. Here k is in the reciprocal axes of the conventional cell."]}, "run_times": {"relaxation_and_ground_state": ["The learned potential PET-MAD, first guess at the structure, which DFT may not use (16 atoms): 17 s on 4 vCPUs (Intel Xeon).", "r²SCAN+rVV10 single point, 2 runs (16 atoms, spin-polarised): 16 s (18 k-points) and 21 s (24 k-points) on 16 vCPUs (Intel Xeon).", "r²SCAN+rVV10 single point (16 atoms, 18 k-points): 19 s on 4 vCPUs (Intel Xeon).", "r²SCAN+rVV10 relaxation, 7 runs (16 atoms): from 9 s (18 k-points, 2 steps) to 70 s (18 k-points, 31 steps) on 16 vCPUs (Intel Xeon), summing to 3.7 min.", "r²SCAN+rVV10 single point with band energies, 2 runs (16 atoms, 24 k-points): 21 s (bands at 77 k-points) and 33 s (bands at 108 k-points) on 16 vCPUs (Intel Xeon).", "r²SCAN+rVV10+SOC single point with band energies, 2 runs (16 atoms, 18 k-points): 26 s (with a search for the band edges over many further k-points) and 58 s (bands at 12 k-points) on 16 vCPUs (Intel Xeon).", "Together these used 1.8 vCPU-hours."]}}